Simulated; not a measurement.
{"formula": "V3OF7", "space_group": "C222_1", "property": "band gap", "method": {"name": "HSE06, without phonons or spin–orbit coupling", "program": "dft", "known_error": "In our tests on seven magnetic oxides of Ti or V, HSE06's gap was 0.9 to 2.2 eV wider than the measured one."}, "notes": ["The least direct gap is taken within one spin.", "HSE06's band edges were sought on its k-mesh, at points where the ground state's bands lie at or near their edges, and where its own levels pointed to a narrower gap. So a place that symmetry doesn't fix is usually taken from those bands, and is only rough.", "Excitations within a partly filled d shell can absorb light far below this gap.", "Coordinates of k are in the reciprocal axes of the conventional cell.", "The remaining notes are on the crystal's structure and ground state.", "r²SCAN+U can choose the wrong magnetic order, or give one to a crystal that really has none.", "With a U, an order of the d orbitals can distort a crystal far more than it really does."], "caution": "Some of these results are doubtful; see the notes after them.", "values": {"band_gap_eV": 2.7, "gap_type": "indirect, but nearly direct", "valence_top_at": "near k = (0.44, 0, 0.09)", "conduction_bottom_at": "zone-boundary point k = (0, 1, 0)", "least_direct_gap_eV": 2.72, "least_direct_gap_at": "zone-boundary point k = (0, 1, 0)", "sizes_of_the_largest_moments_within_atomic_spheres_μB": {"V": 1.55, "O": 0.17}}, "structure": {"cell": {"a": 3.952, "b": 15.006, "c": 9.809}, "sites": [["V", "4b", 0, 0.0411, 0.25], ["V", "8c", 0.0017, 0.18, 0.9259], ["O", "4b", 0, 0.7923, 0.25], ["F", "4b", 0, 0.5394, 0.25], ["F", "8c", 0.0018, 0.3023, 0.0343], ["F", "8c", 0.0044, 0.1349, 0.1159], ["F", "8c", 0.0074, 0.0526, 0.6146]], "relaxed_in": "r²SCAN+U (U = 1 eV on V)", "starting_structure": "a calculated one from the Alexandria database"}, "ground_state": {"method": "r²SCAN+U", "program": "dft", "energy_above_hull_meV_per_atom": 82, "band_gap_eV": 1.02, "magnetic_order": "ferromagnetic", "kind_of_order_is_decided_in_this_method": false}, "notes_on_the_results": {"notes": ["Both edges belong to the majority spin.", "HSE06's state is the lower of two that were found with the d or f orbitals filled differently, by 64 meV per atom.", "The remaining notes are on the crystal's structure and ground state.", "The crystal's structure is within 0.1 Å of space group Cmcm.", "The crystal's relaxation began in space group Cmcm with 22 atoms in the primitive cell, and didn't keep that symmetry.", "The magnetic order is undecided, since the lowest states are too close to rank with confidence.", "The gap depends on the order: in r²SCAN+U and on the same k-points, another state, with opposed spins and no net moment, has a gap that is 0.08 eV wider."]}, "run_times": {"this_property": ["HSE06 single point with band energies, 2 runs (22 atoms, 48 k-points, bands at 1 k-point, spin-polarised): 71 s to 2.0 min each on 16 vCPUs (AMD EPYC).", "PBEsol+U single point, 2 runs (22 atoms, 10 k-points, spin-polarised): 14 to 19 s each on 4 vCPUs (AMD EPYC).", "PBEsol+U search for the lowest filling of the orbitals (22 atoms, 10 k-points, spin-polarised, light settings): 7.0 min on 4 vCPUs (AMD EPYC).", "Together these used 81 vCPU-minutes."]}}